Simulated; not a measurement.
{"material": "AlN with Ga on 66.7% of the cation sites, stress-free", "series": ["AlN with n Ga on cation sites, in a cell of 48 formula units, stress-free: the number n changes"], "method": "Plane-wave PAW DFT in our DFT code, with static nuclei, in a neutral periodic cell of 48 formula units, Ga32Al16N48. Structures were searched with the learned potential PET-MAD, which also proposed the steps, and relaxed on r²SCAN+rVV10's forces at the k-point (¼, ¼, ¼). Values in r²SCAN, PBEsol and LDA are each relaxed again in that functional, on its own lattice, and HSE06's are single points on the r²SCAN+rVV10 structures. Energies, gaps and charges are taken on four k-points that include Γ, after a search for lower electronic states, which also tries spin in the main method, and in the others if the gap is narrow. A gap is between the last filled and the first empty level there, a defect's included. The smooth cutoff is centred at 570 eV, or 510 eV in HSE06. The cell's size and c/a are free, and it keeps its hexagonal or cubic shape. The cations are in one fixed quasi-random arrangement. VASP 6.6.1 repeated the r²SCAN+rVV10 points at (¼, ¼, ¼) and 600 eV. Coordinations are Hoppe's effective ones, with their weighted bond lengths. The layered structure is the wurtzite's own cell, relaxed with each column's mean buckling held at zero, so it needn't be a minimum. Rock salt and zinc blende have a quasi-random arrangement of their own. Two cells' levels are lined up by the mean electrostatic potential at their N atoms. There is no vibrational, surface or interface energy.", "known_errors": ["The checks against measurements give mean differences, for r²SCAN+rVV10 unless another method is named. Our marks were set beforehand. A value's is in brackets, and changes between compositions or stresses have to be within 50% of their size, with 80% going the right way.", "The lattice constant a, against AlScN and GaScN films: 0.8% off on 13 values (mark 1%); the changes are 31% off; 9 of 9 go the right way. This met our marks.", "The ratio c/a, against AlScN, AlBN, GaScN and ZnMgO films: 0.9% off on 20 values (mark 1.5%); the changes are 33% off; 12 of 12 go the right way. This met our marks.", "The HSE06 gap, against AlScN, AlBN, AlYN and ZnMgO films: 12% off on 13 values (mark 10%); the changes are 39% off; 7 of 8 go the right way. This missed our marks.", "The dopant's share past which rock salt is lower than wurtzite, against where it first appears in films: 33% off on 4 values (mark 25%). This missed our marks. It's 49% against 35 to 40% in AlScN, 37% against 58% in ZnMgO, and 19% against 30% in AlCrN.", "Other dopants weren't checked, nor the effects of vacancies or strain.", "VASP's r²SCAN+rVV10 differs by 1% on 7 energies (of 339 meV per formula unit on average).", "In undoped crystals, on 33 energies (of 350 meV per formula unit on average), the differences from the RPA are 3% for r²SCAN+rVV10, 5% for r²SCAN, 9% for PBEsol, 6% for LDA and 4% for HSE06.", "A doped cell's stress-free phases are searched twice, the second time harder. So a lower form may remain.", "Another quasi-random arrangement of the dopants changed 36 energies between phases by 5% on average, and 27 meV per formula unit at most."], "energy_over_the_wurtzite_phase_meV_per_formula_unit": {"layered hexagonal (held flat)": {"r²SCAN+rVV10": 434.1, "r²SCAN": 441.9, "PBEsol": 405.8, "LDA": 419.3, "HSE06": 433.7, "r²SCAN+rVV10 in VASP": 437.0, "methods_agree_on_the_sign": "yes"}, "rock salt": {"r²SCAN+rVV10": 734.5, "r²SCAN": 785.4, "PBEsol": 678.8, "LDA": 688.7, "HSE06": 770.9, "r²SCAN+rVV10 in VASP": 735.1, "methods_agree_on_the_sign": "yes"}, "zinc blende": {"r²SCAN+rVV10": 19.9, "r²SCAN": 20.3, "PBEsol": 17.8, "LDA": 17.0, "HSE06": 25.1, "r²SCAN+rVV10 in VASP": 20.2, "methods_agree_on_the_sign": "yes"}}, "lowest_of_these": {"r²SCAN+rVV10": "wurtzite", "r²SCAN": "wurtzite", "PBEsol": "wurtzite", "LDA": "wurtzite", "HSE06": "wurtzite", "r²SCAN+rVV10 in VASP": "wurtzite"}, "changes": {"from": "AlN, stress-free", "the layered hexagonal (held flat) phase's energy over the wurtzite phase's, in meV per formula unit": {"r²SCAN+rVV10": 216.7, "r²SCAN": 214.5, "PBEsol": 221.1, "LDA": 238.1, "HSE06": 217.8, "methods_agree_on_the_sign": "yes"}, "the rock salt phase's energy over the wurtzite phase's, in meV per formula unit": {"r²SCAN+rVV10": 433.6, "r²SCAN": 443.2, "PBEsol": 470.1, "LDA": 494.7, "HSE06": 480.5, "methods_agree_on_the_sign": "yes"}, "the zinc blende phase's energy over the wurtzite phase's, in meV per formula unit": {"r²SCAN+rVV10": -28.0, "r²SCAN": -28.0, "PBEsol": -26.7, "LDA": -28.1, "HSE06": -27.2, "methods_agree_on_the_sign": "yes"}, "the wurtzite phase's gap, in eV": {"r²SCAN+rVV10": -1.75, "r²SCAN": -1.77, "PBEsol": -1.52, "LDA": -1.58, "HSE06": -1.63, "methods_agree_on_the_sign": "yes"}, "the wurtzite phase's last filled and first empty levels, in eV": {"HSE06": [0.88, -0.74]}}, "phases": {"wurtzite": {"search": "PET-MAD relaxed 51 starts, of which 51 kept this phase, and r²SCAN+rVV10 refined 2.", "r²SCAN+rVV10": {"a_A": 3.151, "c_A": 5.114, "c_over_a": 1.623, "mean_u": 0.3778, "least_and_most_buckling_of_a_column_A": [0.6, 0.66], "volume_per_cation_site_A3": 21.99, "by_element": {"Ga": {"coordination": 4.0, "bond_A": 1.943, "bader_charge_e": 1.67}, "Al": {"coordination": 4.0, "bond_A": 1.892, "bader_charge_e": 2.5}, "N": {"coordination": 4.0, "bond_A": 1.924, "bader_charge_e": -1.94}}}, "r²SCAN": {"a_A": 3.157, "c_A": 5.124}, "PBEsol": {"a_A": 3.157, "c_A": 5.127}, "LDA": {"a_A": 3.13, "c_A": 5.084}, "gap_eV": {"r²SCAN+rVV10": 3.14, "r²SCAN": 3.13, "PBEsol": 2.59, "LDA": 2.84, "HSE06": 4.0}}, "layered hexagonal (held flat)": {"r²SCAN+rVV10": {"a_A": 3.297, "c_A": 4.515, "c_over_a": 1.37, "mean_u": 0.5, "least_and_most_buckling_of_a_column_A": [0.0, 0.0], "volume_per_cation_site_A3": 21.25, "by_element": {"Ga": {"coordination": 3.8, "bond_A": 1.954, "bader_charge_e": 1.72}, "Al": {"coordination": 4.1, "bond_A": 1.929, "bader_charge_e": 2.52}, "N": {"coordination": 3.9, "bond_A": 1.945, "bader_charge_e": -1.98}}}, "r²SCAN": {"a_A": 3.298, "c_A": 4.545}, "PBEsol": {"a_A": 3.304, "c_A": 4.532}, "LDA": {"a_A": 3.277, "c_A": 4.486}, "gap_eV": {"r²SCAN+rVV10": 2.47, "r²SCAN": 2.45, "PBEsol": 1.93, "LDA": 2.2, "HSE06": 3.29}, "last_filled_and_first_empty_levels'_shifts_from_the_wurtzite_phase_eV": {"HSE06": [0.78, 0.07]}}, "rock salt": {"search": "PET-MAD relaxed 51 starts, of which 51 kept this phase, and r²SCAN+rVV10 refined 2.", "r²SCAN+rVV10": {"a_A": 4.155, "volume_per_cation_site_A3": 17.94, "by_element": {"Al": {"coordination": 6.0, "bond_A": 2.051, "bader_charge_e": 2.53}, "Ga": {"coordination": 6.0, "bond_A": 2.09, "bader_charge_e": 1.78}, "N": {"coordination": 6.0, "bond_A": 2.076, "bader_charge_e": -2.03}}}, "r²SCAN": {"a_A": 4.162}, "PBEsol": {"a_A": 4.166}, "LDA": {"a_A": 4.13}, "gap_eV": {"r²SCAN+rVV10": 2.08, "r²SCAN": 2.05, "PBEsol": 1.39, "LDA": 1.45, "HSE06": 2.85}, "last_filled_and_first_empty_levels'_shifts_from_the_wurtzite_phase_eV": {"HSE06": [0.44, -0.72]}}, "zinc blende": {"search": "PET-MAD relaxed 51 starts, of which 51 kept this phase, and r²SCAN+rVV10 refined 2.", "r²SCAN+rVV10": {"a_A": 4.448, "volume_per_cation_site_A3": 21.99, "by_element": {"Al": {"coordination": 4.0, "bond_A": 1.891, "bader_charge_e": 2.49}, "Ga": {"coordination": 4.0, "bond_A": 1.944, "bader_charge_e": 1.65}, "N": {"coordination": 4.0, "bond_A": 1.924, "bader_charge_e": -1.93}}}, "r²SCAN": {"a_A": 4.455}, "PBEsol": {"a_A": 4.457}, "LDA": {"a_A": 4.418}, "gap_eV": {"r²SCAN+rVV10": 2.96, "r²SCAN": 2.96, "PBEsol": 2.42, "LDA": 2.67, "HSE06": 3.81}, "last_filled_and_first_empty_levels'_shifts_from_the_wurtzite_phase_eV": {"HSE06": [-0.01, -0.2]}}}, "r²SCAN+rVV10_structure_of_the_wurtzite_phase": {"cell_A": [[9.453, 0.0, 0.0], [0.0, 10.915, 0.0], [0.0, 0.0, 10.229]], "fractional_positions": {"Ga": "0.9987 0.0021 0.0013; 0.9989 0.1677 0.2503; 0.1655 0.4168 0.2501; 0.9979 0.0011 0.4993; 0.9988 0.1693 0.7501; 0.9989 0.4986 0.9979; 0.1649 0.7491 0.0006; 0.1659 0.9161 0.2501; 0.9988 0.4994 0.5017; 0.1649 0.7493 0.5005; 0.1657 0.9160 0.7507; 0.3337 0.0010 0.0014; 0.5017 0.2497 0.9989; 0.3328 0.1672 0.2514; 0.5016 0.4166 0.2501; 0.3345 0.0013 0.4995; 0.3331 0.1683 0.7492; 0.5016 0.4160 0.7499; 0.3331 0.4983 0.9992; 0.5017 0.7495 0.0003; 0.3333 0.6672 0.2502; 0.3335 0.4979 0.5011; 0.5019 0.7511 0.5004; 0.3333 0.6661 0.7502; 0.5020 0.9173 0.7494; 0.6677 0.0013 0.0013; 0.6682 0.1654 0.2520; 0.8328 0.4168 0.2489; 0.8337 0.7490 0.0004; 0.6681 0.6674 0.2500; 0.6677 0.4996 0.5019; 0.8322 0.9154 0.7482", "Al": "0.1658 0.2505 0.9988; 0.1660 0.2504 0.5007; 0.1651 0.4165 0.7497; 0.9987 0.6668 0.2508; 0.9980 0.6652 0.7485; 0.5015 0.2489 0.5005; 0.5013 0.9172 0.2510; 0.8325 0.2509 0.9972; 0.6676 0.0005 0.4987; 0.8324 0.2497 0.5014; 0.6680 0.1669 0.7474; 0.8331 0.4165 0.7502; 0.6680 0.4999 0.9974; 0.8326 0.9155 0.2517; 0.8335 0.7503 0.4997; 0.6689 0.6662 0.7496", "N": "0.9951 0.9986 0.1923; 0.1662 0.2498 0.1839; 0.9992 0.1714 0.4420; 0.1656 0.4133 0.4402; 0.9994 0.0013 0.6892; 0.1660 0.2543 0.6856; 0.9995 0.1714 0.9414; 0.1663 0.4125 0.9353; 0.9994 0.5042 0.1892; 0.1620 0.7474 0.1910; 0.9953 0.6674 0.4364; 0.1664 0.9173 0.4397; 0.9992 0.4992 0.6939; 0.1620 0.7472 0.6905; 0.9993 0.6657 0.9331; 0.1659 0.9173 0.9408; 0.3371 0.9981 0.1921; 0.5013 0.2487 0.1890; 0.3330 0.1718 0.4426; 0.5015 0.4125 0.4410; 0.3331 0.9996 0.6892; 0.5044 0.2479 0.6861; 0.3297 0.1693 0.9399; 0.5042 0.4182 0.9400; 0.3336 0.4996 0.1893; 0.5006 0.7542 0.1910; 0.3339 0.6662 0.4404; 0.5042 0.9195 0.4364; 0.3299 0.4971 0.6914; 0.5046 0.7479 0.6909; 0.3332 0.6666 0.9400; 0.5008 0.9174 0.9390; 0.6675 0.9960 0.1925; 0.8324 0.2501 0.1827; 0.6677 0.1664 0.4436; 0.8328 0.4120 0.4395; 0.6676 0.0039 0.6842; 0.8292 0.2533 0.6872; 0.6709 0.1678 0.9337; 0.8292 0.4143 0.9364; 0.6670 0.5013 0.1831; 0.8377 0.7521 0.1913; 0.6709 0.6674 0.4402; 0.8292 0.9145 0.4381; 0.6711 0.5020 0.6923; 0.8335 0.7459 0.6859; 0.6676 0.6630 0.9356; 0.8331 0.9162 0.9380"}}, "run_times": ["one phase's search with PET-MAD, and its r²SCAN+rVV10 relaxations in our DFT code, 3 runs (96 atoms): 122 to 137 s each on 4 vCPUs (AMD EPYC).", "one phase's search with PET-MAD, and its r²SCAN+rVV10 relaxations in our DFT code, 3 runs (96 atoms): 95 to 143 s each on 8 vCPUs (AMD EPYC).", "one route's r²SCAN+rVV10 relaxations and elastic bands in our DFT code, with starts and steps from PET-MAD (96 atoms): 990 s on 4 vCPUs (AMD EPYC).", "r²SCAN+rVV10 single points in our DFT code, with a search for lower electronic states and Bader charges (96 atoms): 224 s on 16 vCPUs (AMD EPYC).", "the phases, bands and saddle relaxed again in r²SCAN, in our DFT code, with steps from PET-MAD (96 atoms): 369 s on 8 vCPUs (AMD EPYC).", "r²SCAN single points in our DFT code, with a search for lower electronic states (96 atoms): 75 s on 16 vCPUs (AMD EPYC).", "the phases, bands and saddle relaxed again in PBEsol, in our DFT code, with steps from PET-MAD (96 atoms): 429 s on 8 vCPUs (AMD EPYC).", "PBEsol single points in our DFT code, with a search for lower electronic states (96 atoms): 60 s on 16 vCPUs (AMD EPYC).", "the phases, bands and saddle relaxed again in LDA, in our DFT code, with steps from PET-MAD (96 atoms): 325 s on 8 vCPUs (AMD EPYC).", "LDA single points in our DFT code, with a search for lower electronic states (96 atoms): 54 s on 16 vCPUs (AMD EPYC).", "HSE06 single points in our DFT code, with a search for lower electronic states (96 atoms): 39 s on one H200."]}